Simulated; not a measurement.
{"formula": "TiIrPtZn", "space_group": "I-4m2", "property": "electron–phonon coupling and superconductivity", "method": {"name": "Harmonic phonons and their coupling to the electrons by linear response in PBEsol, with spin–orbit coupling, and then the isotropic Eliashberg equations, with an assumed μ* of 0.13, the conventional value (arXiv:cond-mat/9604124), which we take at the phonons' root mean square energy", "program": "dft", "known_error": "In our tests on 11 heavy superconductors it gave 0.4 to 3.4 times the measured transition temperatures, and typically 0.8 times."}, "notes": ["The mesh of phonons stands for a supercell 12 Å wide. The electrons' smearing of 0.4 eV, with which the phonons were calculated, can hide a weak charge-density wave. For the sums over the Fermi surface, the phonons and their coupling were interpolated onto a much denser mesh.", "A transition temperature of zero means that none was found down to 0.1 K.", "It's in PBEsol since we don't run r²SCAN's linear response with spin–orbit coupling."], "caution": "Some of these results are doubtful; see the notes after them.", "structure": {"cell": {"a": 4.038, "c": 7.059}, "sites": [["Ti", "2a", 0, 0, 0], ["Ir", "2c", 0, 0.5, 0.25], ["Pt", "2d", 0, 0.5, 0.75], ["Zn", "2b", 0, 0, 0.5]], "relaxed_in": "r²SCAN", "starting_structure": "a calculated one from the Alexandria database"}, "values": {"electron_phonon_coupling_lambda": 0.22, "lambda_by_the_element_that_moves": {"Ti": 0.05, "Ir": 0.06, "Pt": 0.07, "Zn": 0.03}, "three_lowest_branches_share_of_lambda_percent": 40, "most_strongly_coupled_share_of_the_zone_that_gives_half_of_lambda_percent": 38, "superconducting_temperature_K": 0.0, "superconducting_temperature_at_other_mu_star_K": {"0.10": 0, "0.16": 0}, "superconducting_temperature_anisotropic_K": 0.0, "sommerfeld_coefficient_with_phonon_enhancement_mJ_per_K2_per_mol_of_formula_units": 3.8, "states_of_both_spins_at_fermi_level_per_eV_per_atom": 0.33, "plasma_energy_eV": 5.0, "root_mean_square_fermi_speed_1e6_m_per_s": 0.65, "coupling_weighted_logarithmic_mean_phonon_energy_meV": 17, "coupling_weighted_root_mean_square_phonon_energy_meV": 21, "lambda_times_mean_square_phonon_energy_meV2": 93, "phonon_energy_below_which_half_of_lambda_lies_meV": 16, "highest_phonon_energy_meV": 38}, "ground_state": {"method": "r²SCAN", "program": "dft", "energy_above_hull_meV_per_atom": 4, "magnetic_order": "none"}, "notes_on_the_results": {"notes": ["The values aren't for the structure given, but for the one to which it relaxes again in PBEsol without spin–orbit coupling, where its volume is 1.5% smaller.", "With an eighth of the points on the mesh for the Fermi surface, λ comes out within 1%. The full mesh's density of states is within 3% of the converged one. The phonons' own mesh wasn't refined. The phonons were calculated directly at none of the wavevectors that would double the primitive cell, so an instability there could be missed."]}, "run_times": {"this_property": ["PBEsol single point (4 atoms, 144 k-points): 4 s on 4 vCPUs (Intel Xeon).", "PBEsol relaxation, 2 runs (4 atoms): 12 s (9×9×9 k-mesh, 5 steps) and 46 s (3,888 k-points, 4 steps) on 4 vCPUs (Intel Xeon).", "PBEsol+SOC DFPT electron–phonon coupling with its ground state, Boltzmann resistivity and Eliashberg equations (4 atoms, 9×9×9 k-mesh, 3×3×3 q-mesh, 20×20×20 fine k- and q-mesh): 52 min on 60 vCPUs (Intel Xeon).", "Together these used 52 vCPU-hours."]}}